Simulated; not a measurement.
{"formula": "KHgBC3N3Cl", "space_group": "P2_1/c", "property": "electric field gradients and quadrupole couplings", "method": {"name": "r²SCAN", "program": "dft", "known_error": "These runs use's own PAW data, which differ from the ground state's."}, "notes": ["The gradients are for atoms at rest. Vzz is the tensor's principal value of largest size. A coupling is the size of eQVzz/h, for the isotope's tabulated quadrupole moment Q (Stone, IAEA, INDC(NDS)-0833, 2021). A site's number counts its element's sites in the structure's order.", "Spin–orbit coupling is left out, which can move the gradients at and beside Hg. In our tests it moved some heavy elements' by next to nothing, and Bi's in Bi₂Se₃ by over half.", "We haven't compared a gradient at Hg with measurement, so the known error doesn't cover it.", "The remaining notes are on the crystal's structure and ground state.", "The gap in r²SCAN is typically 20 to 30% too narrow, by our tests."], "caution": "Some of these results are doubtful; see the notes after them.", "values": {"sites": {"K": {"Vzz_1e21_V_per_m2": 0.92, "asymmetry": 0.98, "isotope": "39K", "quadrupole_coupling_size_MHz": 1.34, "highest_NQR_line_MHz": 0.774}, "Hg": {"Vzz_1e21_V_per_m2": -69.4, "asymmetry": 0.04, "Vzz_axis": "along its bonds to B and Cl", "isotope": "201Hg", "quadrupole_coupling_size_MHz": 649, "highest_NQR_line_MHz": 325}, "B": {"Vzz_1e21_V_per_m2": 0.088, "asymmetry": 0.49, "isotope": "11B", "quadrupole_coupling_size_MHz": 0.086, "highest_NQR_line_MHz": 0.045}, "C1": {"Vzz_1e21_V_per_m2": -5.45, "asymmetry": 0.04}, "C2": {"Vzz_1e21_V_per_m2": -5.53, "asymmetry": 0.03}, "C3": {"Vzz_1e21_V_per_m2": -5.45, "asymmetry": 0.03}, "N1": {"Vzz_1e21_V_per_m2": -8.53, "asymmetry": 0.23, "isotope": "14N", "quadrupole_coupling_size_MHz": 4.22, "highest_NQR_line_MHz": 3.4}, "N2": {"Vzz_1e21_V_per_m2": -8.51, "asymmetry": 0.21, "isotope": "14N", "quadrupole_coupling_size_MHz": 4.21, "highest_NQR_line_MHz": 3.38}, "N3": {"Vzz_1e21_V_per_m2": -8.59, "asymmetry": 0.2, "isotope": "14N", "quadrupole_coupling_size_MHz": 4.25, "highest_NQR_line_MHz": 3.4}, "Cl": {"Vzz_1e21_V_per_m2": 16.3, "asymmetry": 0.13, "isotope": "35Cl", "quadrupole_coupling_size_MHz": 32.1, "highest_NQR_line_MHz": 16.1}}}, "structure": {"cell": {"a": 7.794, "b": 8.138, "c": 14.232, "beta": 119.21}, "sites": [["K", "4e", 0.0283, 0.0138, 0.3158], ["Hg", "4e", 0.3299, 0.1779, 0.0956], ["B", "4e", 0.3413, 0.5903, 0.5941], ["C", "4e", 0.1805, 0.6368, 0.4773], ["C", "4e", 0.2789, 0.6522, 0.6768], ["C", "4e", 0.4489, 0.1492, 0.8789], ["N", "4e", 0.0552, 0.6662, 0.3914], ["N", "4e", 0.2281, 0.6971, 0.7364], ["N", "4e", 0.2937, 0.1917, 0.8603], ["Cl", "4e", 0.2832, 0.0312, 0.5823]], "relaxed_in": "r²SCAN", "starting_structure": "a calculated one from the Materials Cloud three-dimensional crystals database, as copied in the data set Massive Atomic Diversity"}, "ground_state": {"method": "r²SCAN", "program": "dft", "energy_above_hull_meV_per_atom": 489, "magnetic_order": "none"}, "notes_on_the_results": {"notes": ["Among the atoms of Hg, Vzz lies along 2 different directions.", "Where the asymmetry is near 1, Vzz's sign and axis say little."]}, "run_times": {"this_property": ["r²SCAN single point with electric field gradients (40 atoms, 60 k-points): 64 s on 4 vCPUs (Intel Xeon)."]}}